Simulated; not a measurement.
{"formula": "C19H18O", "space_group": "Cc", "property": "orbital make-up of the electronic states", "method": {"name": "r²SCAN+rVV10, with Löwdin's projections of the states", "program": "our DFT code", "known_error": "In our tests on 61 crystals, our DFT code and VASP agreed within 0.05 eV on a centre and 1 point on a share nine times in ten, but another choice of orbitals often changes a share by 10 to 60% of itself, and typically moves a centre by 0.1 eV, or by 0.3 for an early metal's d and 0.7 for a metal's p."}, "notes": ["Our DFT code projects the states on free atoms' orbitals, made orthogonal by Löwdin's method, and our own script averages over energy, so counts and shares are approximate.", "A shell's centre is the mean energy of the middle 80% of its filled states, over all its element's atoms, and its marks are the means around their 10% and 90% points. Its count includes its share of the bonds, so a formally empty shell has one too.", "What a shell has below the lowest energy that is counted, as in the 2s bands of N, O and F, is left out, so its count can be short.", "Energies are from the valence-band top, and states are counted down to −12 eV. A shell may have gaps between its marks, so its centre is a mean and needn't be a level. Weight in a distant band can pull a mark far out, and the centre too.", "The shares of the highest filled and the lowest empty state are means over any states that are degenerate with them. Those within 0.3 eV can differ, since a flatter band nearby can outweigh that state.", "The rest of the states lies in shells that aren't named, such as most elements' outer s, or in no orbital, as between the atoms.", "The remaining notes are on the crystal's structure and ground state.", "In a crystal of molecules, the gap in r²SCAN+rVV10 was typically 35 to 45% narrower than by G₀W₀ in our tests."], "values": {"filled_shells": {"C 2p": {"electrons_per_atom": 2.9, "centre_eV": -4.35, "lower_mark_eV": -9.0, "upper_mark_eV": -0.7}, "H 1s": {"electrons_per_atom": 0.7, "centre_eV": -5.48, "lower_mark_eV": -9.6, "upper_mark_eV": -2.6}, "O 2p": {"electrons_per_atom": 4.6, "centre_eV": -3.74, "lower_mark_eV": -6.8, "upper_mark_eV": -0.5}}, "shares_within_0.3_eV_of_the_valence_band_top_percent": {"C 2p": 91, "O 2p": 5, "H 1s": 3, "the rest": 2}, "shares_within_0.3_eV_of_the_conduction_band_bottom_percent": {"C 2p": 65, "O 2p": 23, "H 1s": 6, "the rest": 6}, "shares_of_the_highest_filled_state_percent": {"C 2p": 86, "O 2p": 9, "H 1s": 3, "the rest": 2}, "shares_of_the_lowest_empty_state_percent": {"C 2p": 67, "O 2p": 21, "H 1s": 5, "the rest": 6}}, "structure": {"cell": {"a": 14.073, "b": 12.494, "c": 9.177, "beta": 121.36}, "sites": [["C", "4a", 0, 0.03, 0], ["C", "4a", 0.0108, 0.0718, 0.4479], ["C", "4a", 0.0313, 0.3105, 0.8007], ["C", "4a", 0.0483, 0.2606, 0.6675], ["C", "4a", 0.0826, 0.1064, 0.0461], ["C", "4a", 0.1065, 0.0962, 0.4445], ["C", "4a", 0.1772, 0.0821, 0.0407], ["C", "4a", 0.1892, 0.0198, 0.4908], ["C", "4a", 0.2051, 0.4051, 0.4254], ["C", "4a", 0.2316, 0.3289, 0.3415], ["C", "4a", 0.2644, 0.4092, 0.6028], ["C", "4a", 0.3171, 0.2565, 0.4368], ["C", "4a", 0.3511, 0.3374, 0.6989], ["C", "4a", 0.3618, 0.3383, 0.9888], ["C", "4a", 0.3771, 0.261, 0.6139], ["C", "4a", 0.3868, 0.1467, 0.9153], ["C", "4a", 0.4186, 0.348, 0.8897], ["C", "4a", 0.4352, 0.0506, 0.9582], ["C", "4a", 0.4389, 0.2486, 1.0006], ["H", "4a", 0.0202, 0.462, 0.5616], ["H", "4a", 0.0818, 0.1802, 0.7149], ["H", "4a", 0.0728, 0.1847, 0.0873], ["H", "4a", 0.1115, 0.3043, 0.6563], ["H", "4a", 0.1165, 0.1754, 0.4057], ["H", "4a", 0.1389, 0.4624, 0.354], ["H", "4a", 0.1864, 0.3271, 0.2033], ["H", "4a", 0.2412, 0.1421, 0.074], ["H", "4a", 0.2631, 0.0395, 0.4877], ["H", "4a", 0.2441, 0.4696, 0.6676], ["H", "4a", 0.2732, 0.3227, 0.9205], ["H", "4a", 0.3019, 0.1521, 0.8071], ["H", "4a", 0.3367, 0.1954, 0.3725], ["H", "4a", 0.3902, -0.0195, 0.8853], ["H", "4a", 0.3914, 0.3887, 0.1006], ["H", "4a", 0.4437, 0.2043, 0.6872], ["H", "4a", 0.4267, 0.4507, 0.505], ["H", "4a", 0.4501, 0.2094, 0.2871], ["O", "4a", 0.0982, 0.366, 0.9174]], "relaxed_in": "r²SCAN+rVV10", "starting_structure": "a measured one from the Crystallography Open Database"}, "ground_state": {"method": "r²SCAN+rVV10", "program": "our DFT code", "energy_above_hull_meV_per_atom": 197, "magnetic_order": "none"}, "notes_on_the_results": {"notes": ["The remaining notes are on the crystal's structure and ground state.", "Its volume ends 7% smaller than in the measured structure from which it began. The calculation leaves out thermal and zero-point expansion."]}, "run_times": {"this_property": ["Our DFT code, r²SCAN+rVV10 single point with density of states (76 atoms, 36 k-points, 7×7×7 k-mesh for the density of states): 8.1 min on 16 vCPUs (Intel Xeon)."]}}